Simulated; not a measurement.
{"title": "Selective deposition: a molecule's loss from a full layer of SiMe₃(NMe₂) [(dimethylamino)trimethylsilane] on methylated amorphous SiO₂ (a model of SiOCH), with 2.8 Si–CH₃ and 1.4 OH per nm², by H₂ [hydrogen]", "notation": "A star marks what is bound to the surface. Where an atom or a bond is called the face's, it may be the layer's.", "scope": "Only a few sorts of loss were searched, and “the by-product” is whatever leaves the layer. No other isomer of what leaves was searched.", "series": [{"series": "Selective deposition: a molecule's loss from a layer of SiMe₃(NMe₂) [(dimethylamino)trimethylsilane] on each surface, by H₂ [hydrogen]", "what_changes": "the surface"}, {"series": "Selective deposition: a molecule's loss from a layer of each inhibitor on methylated amorphous SiO₂ (a model of SiOCH), with 2.8 Si–CH₃ and 1.4 OH per nm², by H₂ [hydrogen]", "what_changes": "the inhibitor"}, {"series": "Selective deposition: a molecule's loss from a layer of SiMe₃(NMe₂) [(dimethylamino)trimethylsilane] on methylated amorphous SiO₂ (a model of SiOCH), with 2.8 Si–CH₃ and 1.4 OH per nm², by each co-reactant", "what_changes": "the co-reactant"}], "method": {"slab": "The slab was cut from a glass that the learned potential PET-MAD-S 1.6 quenched from the melt, and that r²SCAN+rVV10 relaxed to zero stress. Its lower part is held, and the cut bonds there are capped with H or OH. That potential chose which silanols to condense, and CH₃ then took the place of four of the six OH that were left. One OH lies in the open, and the other is sheltered, on a Si that also bears a CH₃. r²SCAN+rVV10 relaxed that, and found none of a learned potential's annealed forms lower. It carries a layer of SiC₃H₉ from SiMe₃(NMe₂), held by Si–O bonds, in place of some of the face's H (SiMe₃(NMe₂) + H* → SiC₃H₉* + C₂H₇N), with 1 in the cell, or 0.7 per nm². Learned potentials proposed that packing, and it's full by our own criterion. For each sort of loss up to three molecules were tried, from the half that the potential finds better held (or the nearest pairs, for a disulfide), and the easiest is given. A weaker one may go sooner, and the last ones later. For this record DFT relaxed all but the 34 held atoms of the slab's 121 (Si₃₀C₇H₂₈O₅₆), in a periodic cell of 12.05 by 12.04 Å at 91° (1.45 nm²) that is 30 Å high.", "dft": "Plane-wave PAW DFT, with a cutoff of 540 eV (around which the plane waves fade out), the Γ point alone, Gaussian smearing of 0.01 eV and a dipole correction. Each gas is one molecule in a box, at the same cutoff. Structures were converged on r²SCAN+rVV10's own forces, to 0.03 eV/Å unless a doubt says otherwise, by our optimiser, in which a learned potential only chooses the next point. Each energy is then a single point with a search for lower electronic states, magnetic ones included. The values in HSE06-D3(BJ), optB88-vdW, rev-vdW-DF2 and ωB97M-V are such single points on r²SCAN+rVV10's structures, and not those methods' own minima or saddles.", "search_for_poses": "The bound state is the lowest unreacted one that the searches for reactions met, so only places near the reacting sites were tried.", "search_for_reactions": "The sorts of reaction were chosen by rule, from the molecule's groups and the face's sites. Each was searched with the potential PET-MAD (PET-MAD-S 1.6, learned from r²SCAN without spin), with D3(BJ) added, from many docked starts at a few sites of each kind, by climbing from half-made bonds and by driving them. DFT followed the likeliest paths of the likeliest sorts, going by their tops and by how firmly their products are held. A product is its own path's, and a lower one may lie at another site. A saddle has a negative curvature in DFT, and was followed down on both sides. No barrier was searched for between the gas, the bound state and a path's own start. A lower path, or another reaction altogether, may exist.", "warnings": "The optimiser's points go through the program's interface for dynamics, which can warn of a trajectory's energy whenever the search jumps to an unrelated structure. A real change of electronic state at a given structure shows against its single point, and is then listed as a doubt.", "states": "All of these are r²SCAN+rVV10's, unless a key names another method. An atom's number is its place in the cell, and a bonded neighbour is any atom within about 1.3 times the sum of the covalent radii, which at a saddle can be a mere contact. Energies count from the surface before the step, with any arriving gas far away. An imaginary wavenumber is from DFT's curvature along a direction that the optimiser's model gave, so its size is a lower limit. A slab's gap and edges are those of the whole thin slab at its k-points, surface states and underside included, so they aren't the material's own. Where a molecule has no bound empty level, its LUMO is a state of its box. The dipole is the whole cell's, and is positive where its positive end is on top. Lists of vibrations hold the other atoms still, and so can give a smaller imaginary one. Positions are those of the molecule and the atoms that hold it, with the vacuum along +z."}, "known_errors": ["This method's transition states missed our check against measurements: r²SCAN+rVV10 put 18 of 19, mostly of small molecules on silicon and metals, lower against the gas than experiments do, and was off by 0.38 eV on average (76% of their mean size, or 3.7 decades in a rate at 250 °C), and rev-vdW-DF2 by 0.30 eV (59%). A second check judged r²SCAN+rVV10's mean errors by pass marks that we fixed beforehand. Its measurements are mostly of small molecules, and its desorptions mostly of weakly bound ones, near 200 K. The 55 free-energy barriers to desorption from metals were 22% off, mostly too high, which passes, but is no better than guessing one value for all (rev-vdW-DF2 was 30% off, mostly too low, and misses). Without Au and Ag r²SCAN+rVV10's error is 32%, which would miss. The 31 on bare oxides and graphite were 18% off, which passes (rev-vdW-DF2 was 29% off, and misses). The 20 prefactors of desorption were 1.5 decades off, mostly too high, which only just passes, but is no better than guessing one value for all. The 16 free-energy barriers to a first reaction on metals were 26% off, mostly too low, which misses (rev-vdW-DF2 was 26% off, mostly too low, and misses). The 14 free-energy barriers to a layer's decomposition on metals were 51% off, mostly too high, which misses, and is no better than guessing one value for all (rev-vdW-DF2 was 50% off, and misses). The worst was four times too high, in a perfect layer that left its fragments no free site, and 3 more layers gave no value. The 10 chances that a precursor reacts at a collision were 4.2 decades off, too high in 8, which misses, and is no better than guessing one value for all (rev-vdW-DF2 was 4.0 decades off, too high in 8, and misses). About half of those references are our estimates from the dose that saturates a face, whereas the calculation is for its best site. The 12 chances that H₂ or CH₄ reacts at a collision with a metal were 1.6 decades off, too high in 12, which passes (rev-vdW-DF2 was 1.0 decades off, too high in 10, and passes). The 43 full layers' densities were 27% off, which misses. On metals the outcome was right for 42 of 43 molecules that react on heating, and 18 of 27 that leave whole, which misses. Another 5 of its slowest cases hadn't ended. No rate was checked for a precursor of Mo, Ru or Hf, on a native oxide, or for any precursor on a layer.", "Outside the rates, energies are electronic ones, extrapolated to no smearing, with no zero-point, thermal or entropy terms and no spin–orbit coupling. They hold for this slab and coverage, and the slab's size wasn't varied for this case.", "The layer is one small, perfect patch, and its neighbours' rearranging adds noise to every energy. A molecule beside a gap, a step or an earlier loss may go much sooner. One that has made further bonds to the face or to its neighbours, which this layer leaves out, may go much later.", "These are calculated steps on ideal slabs, and no forecast of whether or where a film grows, even where the methods agree. A rule that we built on such steps called 22 of 50 published cases of selective deposition rightly (44%), where always saying “no selectivity” gets 25.", "The SiOCH slab may not be in its lowest form. "], "doubts": ["This is one patch of 1.5 nm² of one glass, whose sites differ from each other and from other patches'. It has strained small rings, and hollows about 5 Å deep. Its methyls are all on top, where a real low-k film also has them inside, and often pores."], "binding": {"value": {"quantity": "adsorption energy, which is negative where it binds. With its sign turned it's the barrier to desorption, if none lies in the way of adsorption", "eV": {"r²SCAN+rVV10": -0.03, "HSE06-D3(BJ)": -0.05, "optB88-vdW": -0.06, "rev-vdW-DF2": -0.04, "ωB97M-V": -0.04}, "agreement": "The slab's 5 methods with dispersion agree on the sign, and span 0.03 eV."}, "held_by": "no bond or hydrogen bond, going by distances", "shortest_distances_Å": {"its H to the face's H": 2.8}, "states": {"the surface alone": {"bonded_neighbours_Å": {"H93": "C90 1.09", "H120": "C118 1.09"}, "bader_charges_e": {"H93": 0.01, "H120": 0.01}, "gap_eV": {"r²SCAN+rVV10": 5.8, "HSE06-D3(BJ)": 6.67}, "band_edges_from_the_vacuum_eV": {"r²SCAN+rVV10": {"highest_filled": -7.05, "lowest_empty": -1.25}, "HSE06-D3(BJ)": {"highest_filled": -7.72, "lowest_empty": -1.04}}, "dipole_e_Å": 0.0}, "the free molecule": {"bonded_neighbours_Å": {"H122": "H123 0.74", "H123": "H122 0.74"}, "bader_charges_e": {"H122": 0.0, "H123": 0.0}, "homo_lumo_gap_eV": {"r²SCAN+rVV10": 10.91, "HSE06-D3(BJ)": 11.49}}, "the bound molecule": {"bonded_neighbours_Å": {"H93": "C90 1.09", "H120": "C118 1.09", "H122": "H123 0.74", "H123": "H122 0.74"}, "bader_charges_e": {"H93": 0.02, "H120": 0.01, "H122": 0.0, "H123": 0.0, "sum over the atoms from the gas": 0.0}, "gap_eV": {"r²SCAN+rVV10": 5.82, "HSE06-D3(BJ)": 6.7}, "dipole_e_Å": 0.01}}, "vibrations": {"method": "r²SCAN+rVV10, harmonic, with imaginary wavenumbers written as negative", "moving_atoms": "H2", "zero_point_energy_less_the_reactants_eV": 0.03, "wavenumbers_per_cm": [4412, 149, 128, 80, 57, 41]}, "positions_Å": "C90 11.83 5.14 16.06; H93 11.51 5.35 17.08; C118 11.80 2.00 18.34; H120 11.58 3.01 18.00; H122 9.32 5.30 19.07; H123 9.52 4.58 19.07"}, "reactions": [{"sort": "the group's removal with the co-reactant", "equation": "C₃H₉Si* + H₂ → C₃H₁₀Si + H*", "reacting_bonds": {"where_the_path's_search_began": "with its hydrogen going to an O atom bonded to two Si, for the first molecule that was tried", "bonds_to_form": ["Si109–H122", "H123–O106"], "bonds_to_break": ["H122–H123", "Si109–O106"]}, "outcome": "One saddle was found on the path.", "values": [{"quantity": "barrier, from the bound molecule to the highest saddle", "eV": {"r²SCAN+rVV10": 2.58, "HSE06-D3(BJ)": 2.62, "optB88-vdW": 2.59, "rev-vdW-DF2": 2.52, "ωB97M-V": 2.71}, "agreement": "The slab's 5 methods with dispersion span 0.19 eV, or 7% of r²SCAN+rVV10's value."}, {"quantity": "energy of the highest saddle, from the reactants apart", "eV": {"r²SCAN+rVV10": 2.55, "HSE06-D3(BJ)": 2.57, "optB88-vdW": 2.53, "rev-vdW-DF2": 2.48, "ωB97M-V": 2.67}, "agreement": "The slab's 5 methods with dispersion agree on the sign, and span 0.19 eV, or 7% of r²SCAN+rVV10's value."}, {"quantity": "reaction energy with all the products on the surface, from the reactants apart", "eV": {"r²SCAN+rVV10": 0.91, "HSE06-D3(BJ)": 0.82, "optB88-vdW": 0.88, "rev-vdW-DF2": 0.87, "ωB97M-V": 0.89}, "agreement": "The slab's 5 methods with dispersion agree on the sign, and span 0.09 eV, or 10% of r²SCAN+rVV10's value."}, {"quantity": "reaction energy with the by-product in the gas, from the reactants apart", "eV": {"r²SCAN+rVV10": 1.37, "HSE06-D3(BJ)": 1.38, "optB88-vdW": 1.5, "rev-vdW-DF2": 1.31, "ωB97M-V": 1.38}, "agreement": "The slab's 5 methods with dispersion agree on the sign, and span 0.19 eV, or 14% of r²SCAN+rVV10's value."}, {"quantity": "desorption energy of the by-product, which includes the surface's relaxation afterwards, with no barrier searched for", "eV": {"r²SCAN+rVV10": 0.45, "HSE06-D3(BJ)": 0.56, "optB88-vdW": 0.63, "rev-vdW-DF2": 0.44, "ωB97M-V": 0.5}, "agreement": "The slab's 5 methods with dispersion agree on the sign, and span 0.19 eV, or 42% of r²SCAN+rVV10's value."}], "states": [{"state": "the path's start", "is": "a minimum", "energy_eV": -0.03, "lengths_Å": {"Si109–H122": 5.75, "H123–O106": 5.19, "H122–H123": 0.74, "Si109–O106": 1.65}, "bonded_neighbours_Å": {"O106": "Si71 1.59, Si109 1.65", "Si109": "O106 1.65, C110 1.86, C118 1.86, C114 1.86", "H122": "H123 0.74", "H123": "H122 0.74"}, "bader_charges_e": {"O106": -1.7, "Si109": 3.06, "H122": 0.0, "H123": 0.0, "sum over the atoms from the gas": 0.0}, "gap_eV": {"r²SCAN+rVV10": 5.82, "HSE06-D3(BJ)": 6.7}, "dipole_e_Å": 0.01}, {"state": "the saddle", "is": "a saddle", "energy_eV": 2.55, "lengths_Å": {"Si109–H122": 1.74, "H123–O106": 1.3, "H122–H123": 0.92, "Si109–O106": 2.08}, "angles_deg": {"H123–H122–Si109": 82, "O106–Si109–H122": 68, "H122–H123–O106": 149, "Si109–O106–H123": 62}, "imaginary_wavenumber_per_cm": 937, "bonded_neighbours_Å": {"O106": "Si71 1.59, Si109 2.08", "Si109": "H122 1.74, H123 1.85, C114 1.86, C110 1.86, C118 1.89, O106 2.08", "H122": "H123 0.92, Si109 1.74", "H123": "H122 0.92, Si109 1.85"}, "bader_charges_e": {"O106": -1.56, "Si109": 2.95, "H122": -0.47, "H123": 0.4}, "gap_eV": {"r²SCAN+rVV10": 5.58, "HSE06-D3(BJ)": 6.39}, "dipole_e_Å": 0.07}, {"state": "the path's end", "is": "a minimum", "energy_eV": 0.91, "lengths_Å": {"Si109–H122": 1.5, "H123–O106": 0.96, "H122–H123": 2.15, "Si109–O106": 3.48}, "bonded_neighbours_Å": {"O106": "H123 0.96, Si71 1.61", "Si109": "H122 1.50, C110 1.86, C114 1.87, C118 1.87", "H122": "Si109 1.50", "H123": "O106 0.96"}, "bader_charges_e": {"O106": -1.45, "Si109": 2.9, "H122": -0.72, "H123": 0.61}, "gap_eV": {"r²SCAN+rVV10": 5.98, "HSE06-D3(BJ)": 6.82}, "dipole_e_Å": -0.1}, {"state": "the surface after the step", "is": "a minimum", "lengths_Å": {"H123–O106": 0.96}, "bonded_neighbours_Å": {"O106": "H123 0.96, Si71 1.62", "H123": "O106 0.96"}, "bader_charges_e": {"O106": -1.43, "H123": 0.6}, "gap_eV": {"r²SCAN+rVV10": 6.37, "HSE06-D3(BJ)": 7.38}, "band_edges_from_the_vacuum_eV": {"r²SCAN+rVV10": {"highest_filled": -7.68, "lowest_empty": -1.32}, "HSE06-D3(BJ)": {"highest_filled": -8.51, "lowest_empty": -1.13}}, "dipole_e_Å": -0.05}, {"state": "the leaving gas", "is": "a molecule of SiC₃H₁₀", "lengths_Å": {"Si109–H122": 1.49}, "bonded_neighbours_Å": {"Si109": "H122 1.49, C114 1.87, C118 1.87, C110 1.87", "H122": "Si109 1.49"}, "bader_charges_e": {"Si109": 2.9, "H122": -0.72}, "homo_lumo_gap_eV": {"r²SCAN+rVV10": 7.37, "HSE06-D3(BJ)": 7.67}}], "vibrations_at_its_top": {"method": "r²SCAN+rVV10, harmonic, with imaginary wavenumbers written as negative", "moving_atoms": "C3H11OSi", "zero_point_energy_less_the_reactants_eV": 0.11, "wavenumbers_per_cm": [3153, 3139, 3099, 3095, 3092, 3083, 3023, 3023, 3003, 2264, 1667, 1462, 1454, 1443, 1441, 1437, 1431, 1276, 1270, 1261, 1109, 1003, 907, 873, 868, 810, 775, 747, 710, 664, 655, 618, 365, 342, 295, 274, 254, 219, 195, 174, 158, 140, 122, 88, 60, 37, 18, -925]}, "positions_Å": {"the saddle": "Si71 10.30 0.73 14.54; O106 11.11 0.91 15.90; Si109 12.79 0.69 17.12; C110 12.46 -1.14 17.17; H111 13.37 -1.67 17.46; H112 11.70 -1.34 17.93; H113 12.09 -1.53 16.22; C114 13.86 1.47 15.82; H115 14.90 1.14 15.93; H116 13.85 2.56 15.94; H117 13.52 1.25 14.80; C118 13.70 1.04 18.74; H119 13.13 0.70 19.61; H120 13.91 2.10 18.87; H121 14.65 0.50 18.73; H122 11.61 1.79 17.80; H123 11.16 1.58 17.01", "the surface after the step": "Si71 10.32 0.69 14.49; O106 11.26 0.75 15.80; H123 11.23 1.54 16.35"}}], "rates": {"about": "Rates are by transition-state theory, from each named method's energies on r²SCAN+rVV10's structures, with a value for each temperature. The spread is the range of the methods' logarithms. rev-vdW-DF2 and optB88-vdW are close kin, so their agreement shows little. Gases are ideal, with their translation, rigid rotation, symmetry number and spin. Calculated vibrations are r²SCAN+rVV10's harmonic ones, of the whole molecule and of the surface's light atoms that it engages. A small imaginary one counts as real, and any under 50 cm⁻¹ is raised to that. Every site is taken to cover 0.2 nm², to match the calculated one, to ignore its neighbours and to trap each molecule that strikes it while it's empty. Desorption follows from that by detailed balance. “At once” marks a constant over kT/h, about 10¹³ s⁻¹, where this theory fails and no spread is given. A reaction's rate is how fast an unreacted site is converted for good, if that were its only reaction. A layer's group that leaves as a molecule counts as lost only once it's in the gas. The rate includes the wait for a molecule, so it can't exceed the collisions, and methods that all reach that limit may still differ on the barrier. Tunnelling, other conformers and a weakly bound molecule's free gliding are left out, so the spread isn't the whole error. These are single steps on an ideal face, and not rates of growth.", "celsius": [150, 250, 350, 450], "gas_pressure_Pa": 10, "log10_collisions_with_a_site_per_second": [5.3, 5.2, 5.2, 5.1], "the_whole_molecule": {"vibrations": "calculated", "entropy_of_adsorption_J_per_mol_K_at_250_C_and_1_bar": -44, "desorption": {"log10_prefactor_per_second_at_250_C": 11.3, "log10_rate_constant_per_second": {"r²SCAN+rVV10": [12.0, 11.9, 11.8, 11.7], "rev-vdW-DF2": [11.9, 11.8, 11.7, 11.6], "optB88-vdW": [11.7, 11.7, 11.6, 11.5], "HSE06-D3(BJ)": [11.8, 11.7, 11.6, 11.6], "ωB97M-V": [11.9, 11.8, 11.7, 11.6], "spread": [0.3, 0.2, 0.2, 0.2]}}, "log10_share_of_sites_taken_if_it_did_not_react": {"r²SCAN+rVV10": [-6.8, -6.7, -6.6, -6.6], "rev-vdW-DF2": [-6.6, -6.6, -6.5, -6.5], "optB88-vdW": [-6.5, -6.4, -6.4, -6.4], "HSE06-D3(BJ)": [-6.5, -6.5, -6.5, -6.4], "ωB97M-V": [-6.7, -6.6, -6.5, -6.5], "spread": [0.3, 0.3, 0.2, 0.2]}}, "reactions": [{"equation": "C₃H₉Si* + H₂ → C₃H₁₀Si + H*", "vibrations": "calculated", "over_its_transition_state_from_the_bound_molecule": {"log10_prefactor_per_second_at_250_C": 8.9, "arrhenius_activation_energy_eV_at_250_C": {"r²SCAN+rVV10": 2.55, "rev-vdW-DF2": 2.5, "optB88-vdW": 2.56, "HSE06-D3(BJ)": 2.59, "ωB97M-V": 2.69}, "log10_rate_constant_per_second": {"r²SCAN+rVV10": [-21.5, -15.7, -11.7, -8.9], "rev-vdW-DF2": [-20.9, -15.2, -11.3, -8.5], "optB88-vdW": [-21.6, -15.8, -11.8, -9.0], "HSE06-D3(BJ)": [-22.0, -16.1, -12.1, -9.2], "ωB97M-V": [-23.1, -17.0, -12.8, -9.8], "spread": [2.2, 1.8, 1.5, 1.3]}}, "log10_reverse_rate_constant_per_second": {"r²SCAN+rVV10": [-6.4, -2.9, -0.5, 1.2], "rev-vdW-DF2": [-6.1, -2.7, -0.3, 1.4], "optB88-vdW": [-6.6, -3.1, -0.7, 1.1], "HSE06-D3(BJ)": [-7.7, -4.0, -1.4, 0.4], "ωB97M-V": [-8.2, -4.4, -1.8, 0.1], "spread": [2.1, 1.7, 1.5, 1.3]}, "desorption_of_its_by_product": {"log10_prefactor_per_second_at_250_C": 15.7, "arrhenius_activation_energy_eV_at_250_C": {"r²SCAN+rVV10": 0.35, "rev-vdW-DF2": 0.34, "optB88-vdW": 0.52, "HSE06-D3(BJ)": 0.46, "ωB97M-V": 0.39}, "log10_rate_constant_per_second": {"r²SCAN+rVV10": [11.5, 12.4, 12.9, "at once"], "rev-vdW-DF2": [11.6, 12.4, 13.0, "at once"], "optB88-vdW": [9.5, 10.7, 11.5, 12.0], "HSE06-D3(BJ)": [10.3, 11.3, 12.0, 12.5], "ωB97M-V": [11.0, 11.9, 12.5, 12.9], "spread": [2.1, 1.7, 1.5, null]}}, "log10_chance_that_a_colliding_molecule_reacts_before_it_leaves": {"r²SCAN+rVV10": [-33.6, -27.6, -23.6, -20.6], "rev-vdW-DF2": [-32.7, -26.9, -23.0, -20.1], "optB88-vdW": [-33.3, -27.4, -23.4, -20.5], "HSE06-D3(BJ)": [-33.7, -27.8, -23.7, -20.7], "ωB97M-V": [-35.0, -28.8, -24.6, -21.5], "spread": [2.3, 1.9, 1.6, 1.4]}, "log10_rate_per_site_per_second": {"r²SCAN+rVV10": [-28.3, -22.4, -18.4, -15.5], "rev-vdW-DF2": [-27.5, -21.7, -17.8, -15.0], "optB88-vdW": [-28.1, -22.2, -18.2, -15.4], "HSE06-D3(BJ)": [-28.5, -22.5, -18.5, -15.6], "ωB97M-V": [-29.8, -23.6, -19.4, -16.3], "spread": [2.3, 1.9, 1.6, 1.3]}}]}, "run_times": ["r²SCAN+rVV10 relaxation, with the learned potential PET-MAD choosing the steps, 5 runs (109 to 123 atoms): 39 to 105 s each on 16 vCPUs (AMD EPYC, Intel Xeon).", "r²SCAN+rVV10 single point, with a search for lower electronic states, 8 runs (109 to 123 atoms): 53 to 94 s each on 16 vCPUs (AMD EPYC, Intel Xeon).", "r²SCAN+rVV10 relaxation of a molecule in the DFT code, with the learned potential PET-MAD choosing the steps, 2 runs (2 to 14 atoms): 13 to 40 s each on 8 vCPUs (AMD EPYC).", "r²SCAN+rVV10 single point of a molecule in the DFT code, with a search for lower electronic states, 2 runs (2 to 14 atoms): 18 to 36 s each on 8 vCPUs (AMD EPYC).", "search for the step's paths with the learned potential PET-MAD and D3(BJ) (123 atoms): 1,268 s on 32 vCPUs (Intel Xeon).", "r²SCAN+rVV10 search for saddles and their ends in the DFT code, with the learned potential PET-MAD choosing the steps (123 atoms): 1,132 s on 16 vCPUs (AMD EPYC).", "anneals by molecular dynamics, and relaxations with a learned potential, and not DFT (109 atoms): 77 s on one shared H100.", "rev-vdW-DF2 single point of a molecule in the DFT code, with a search for lower electronic states, 2 runs (2 to 14 atoms): 10 to 22 s each on 8 vCPUs (AMD EPYC).", "optB88-vdW single point of a molecule in the DFT code, with a search for lower electronic states, 2 runs (2 to 14 atoms): 10 to 25 s each on 8 vCPUs (AMD EPYC).", "HSE06-D3(BJ) single point of a molecule in the DFT code, with a search for lower electronic states, 2 runs (2 to 14 atoms): 9 to 27 s each on 8 vCPUs (AMD EPYC).", "ωB97M-V single point of a molecule in the DFT code, with a search for lower electronic states, 2 runs (2 to 14 atoms): 25 to 69 s each on 8 vCPUs (AMD EPYC).", "rev-vdW-DF2 single point, with a search for lower electronic states (121 atoms): 57 s on 16 vCPUs (AMD EPYC).", "optB88-vdW single point, with a search for lower electronic states (121 atoms): 47 s on 16 vCPUs (AMD EPYC).", "HSE06-D3(BJ) single point, with a search for lower electronic states (121 atoms): 16 s on one H200.", "ωB97M-V single point, with a search for lower electronic states (121 atoms): 38 s on one H200.", "rev-vdW-DF2 single points on 4 structures in the DFT code, with a search for lower electronic states (123 atoms): 158 s on 16 vCPUs (AMD EPYC).", "optB88-vdW single points on 4 structures in the DFT code, with a search for lower electronic states (123 atoms): 208 s on 16 vCPUs (AMD EPYC).", "HSE06-D3(BJ) single points on 4 structures in the DFT code, with a search for lower electronic states (123 atoms): 47 s on one H200.", "ωB97M-V single points on 4 structures in the DFT code, with a search for lower electronic states (123 atoms): 125 s on one H200.", "r²SCAN+rVV10 force constants by finite differences in the DFT code, 7 runs (109 to 123 atoms): 136 to 1,085 s each on 16 vCPUs (AMD EPYC).", "r²SCAN+rVV10 force constants by finite differences in the DFT code, 2 runs (2 to 14 atoms): 25 to 420 s each on 8 vCPUs (AMD EPYC)."]}